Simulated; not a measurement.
{"material": "amorphous Si₆₃B₃₇ oxynitride with 52% N", "nominal_atomic_percent": {"B": 15.16, "N": 30.69, "O": 28.33, "Si": 25.81}, "how_its_cells_were_made": "The learned potential PET-MAD-S 1.6 cooled 6 melts of about 102 atoms (starting temperature 3700 to 4200 K) at 100 to 120 K/ps, with its pressure corrected to DFT's, to 45% of their starting temperature, and then to 300 K in a few ps. VASP, in r²SCAN+rVV10 without spin, then relaxed each glass's atoms and volume at 0 K. Springs kept the hot anions from pairing. So fast a quench leaves more disorder than a real glass has, and the composition may really crystallise or unmix.", "caution": "Some of these results are doubtful; see the notes after them.", "cell": "Number 5 of 6. One cell's values scatter about the glass's.", "atoms_in_the_cell": {"B": 15, "N": 31, "O": 28, "Si": 26}, "structure": {"method": "A learned potential's quench, last relaxed in r²SCAN+rVV10 by our DFT code.", "cubic_cell_side_angstrom": 10.876, "positions_angstrom": {"B": [[1.5, 5.92, 3.86], [2.82, 6.2, 10.61], [4.12, 10.73, 0.88], [8.25, 5.75, 6.78], [0.94, 3.61, 8.07], [0.85, 5.72, 1.41], [5.35, 3.32, 8.73], [10.44, 7.91, 9.02], [9.37, 10.09, 1.89], [1.23, 4.11, 5.42], [1.99, 3.98, 3.01], [9.57, 1.03, 6.21], [4.47, 2.28, 0.25], [7.19, 4.55, 7.74], [0.29, 9.69, 10.65]], "N": [[10.14, 8.92, 8.04], [9.15, 6.77, 6.27], [3.41, 0.66, 8.5], [5.1, 10.84, 1.89], [0.98, 10.65, 9.76], [8.63, 4.69, 7.66], [0.25, 8.31, 10.18], [9.58, 10.18, 3.34], [10.51, 9.7, 1.08], [2.07, 3.19, 8.89], [3.72, 9.77, 10.79], [0.02, 4.14, 9.07], [6.43, 8.38, 10.3], [3.74, 7.03, 10.23], [7.43, 8.93, 7.22], [0.92, 3.37, 6.64], [4.61, 2.78, 9.85], [0.82, 5.49, 5.14], [6.87, 6.71, 4.22], [7.98, 10.01, 1.37], [6.93, 9.66, 3.94], [8.26, 0.48, 5.96], [1.98, 3.4, 4.35], [10.55, 0.8, 7.28], [1.99, 0.88, 5.5], [3.3, 1.17, 0.45], [1.83, 5.32, 0.14], [4.96, 9.19, 8.47], [1.26, 5.12, 2.7], [6.8, 5.52, 6.72], [8.83, 7.36, 0.89]], "O": [[5.82, 0.47, 7.05], [6.47, 4.34, 4.29], [9.89, 6.67, 8.92], [8.48, 4.99, 10.3], [7.8, 5.09, 1.97], [4.17, 1.74, 3.84], [10.42, 7.48, 3.98], [9.12, 5.14, 4.21], [6.57, 3.84, 8.7], [0.96, 2.62, 0.44], [1.61, 9.82, 7.31], [6.82, 1.25, 3.01], [2.49, 6.82, 3.76], [9.44, 9.22, 5.47], [3.87, 10.27, 6.04], [2.78, 3.35, 2.05], [6.31, 8.04, 1.97], [1.18, 9.52, 4.59], [4.57, 3.11, 7.58], [10.41, 5.15, 1.0], [4.4, 6.02, 5.4], [10.18, 1.76, 5.22], [7.41, 10.68, 8.88], [0.72, 7.14, 1.6], [4.65, 8.23, 4.02], [1.79, 1.15, 2.77], [5.17, 2.57, 1.37], [2.77, 8.17, 5.92]], "Si": [[8.36, 10.26, 4.6], [7.43, 8.4, 0.83], [0.69, 1.72, 6.16], [6.66, 9.16, 8.8], [5.24, 1.56, 2.65], [10.13, 6.18, 4.97], [3.57, 7.34, 4.85], [10.47, 7.95, 0.83], [0.32, 10.32, 8.1], [5.96, 5.63, 5.26], [6.2, 8.12, 3.6], [2.08, 2.03, 1.44], [10.61, 9.07, 4.2], [2.54, 1.76, 4.18], [4.59, 8.44, 10.02], [2.69, 0.04, 9.93], [9.0, 8.36, 6.87], [1.23, 3.88, 10.27], [7.63, 5.29, 3.56], [4.46, 10.53, 7.5], [2.29, 9.83, 5.83], [3.48, 2.36, 8.57], [8.87, 5.6, 0.86], [9.51, 5.09, 9.04], [6.73, 10.55, 2.44], [7.3, 10.74, 7.22]]}}, "density": {"method": "The volume that VASP's r²SCAN+rVV10 gave after the learned potential's quench.", "known_error": "It was 4% from the measured density (root mean square) in 45 oxide glasses and dense films.", "g_per_cm3": 2.29}, "thermal_conductivity": {"method": "Calculated by the harmonic theory of Allen and Feldman, in r²SCAN+rVV10 without spin, by our plane-wave PAW DFT code. That relaxed the cell's atoms again at its volume, to 0.003 eV/Å, and found its force constants by perturbation theory, at 500 eV and Γ. They were interpolated to 4×4×4 wavevectors, with the long-ranged forces of the Born charges. A mode's diffusivity sums its couplings to the others by the heat flux, and we gave that sum's delta function a Gaussian's standard deviation of 2 meV, which is four spacings of the lower half of the modes. The modes have Bose–Einstein statistics, and the structure is frozen at every temperature. Anharmonicity, the long free paths of sound waves, any electrons' heat and a film's interfaces are left out.", "known_error": "It usually reads low, and it failed its check on films. For about 55 bulk oxide glasses at room temperature, it gave a median 0.8 of the measured value, and 0.65 to 1.1 for eight in ten. About a quarter of those were measured as diffusivities, which we multiplied by our own heat capacities. For 19 oxide and nitride films the median was 0.8 too, but that range was 0.5 to 1.6, and it predicted the changes between one laboratory's films no better than assuming none. In–Zn and In–Ga–Zn oxides read 0.45 to 0.75, and no oxide of Hf or Zr could be checked. Other temperatures are nearly unchecked, and the cold values can be much lower still, as Si₃N₄'s was at 100 K.", "at_300_k_w_per_m_k": 0.871, "along_x_y_and_z_at_300_k_w_per_m_k": [0.997, 0.661, 0.955], "by_temperature_w_per_m_k": {"100 K": 0.35, "150 K": 0.531, "200 K": 0.673, "250 K": 0.784, "300 K": 0.871, "400 K": 0.994, "500 K": 1.07, "600 K": 1.12}}, "dielectric_response": {"method": "Perturbation theory in r²SCAN+rVV10 by our DFT code, on a shifted 2×2×2 mesh, with the ions' part from the harmonic modes at Γ. One soft mode can dominate that part in a cell.", "known_error": "These weren't themselves checked against measurements. In 356 oxide cells both constants were a median 2% above those of a method in VASP, whose static constant erred by about 25% against measured oxides. That one was 1.6 to 1.8 times too high for five of nine films with much La or Zr, and only 0.4 to 0.6 of the four highest measured constants, those of Nb₂O₅, SrTa₂O₆, LaLuO₃ and a bismuth borate.", "electronic_dielectric_constant": 2.81, "static_dielectric_constant": 4.84, "mean_born_charges_e": {"B": 2.02, "N": -2.06, "O": -1.7, "Si": 3.11}}, "notes_on_the_results": {"caution": ["In this cell, as last relaxed in r²SCAN+rVV10 by our DFT code, boron has only two neighbours within 2 Å at 1 of 15 sites. The learned potential's fast quench often leaves such atoms, which a real glass needn't have. In r²SCAN+rVV10, cells with them typically have a harmonic mode at 1,800 to 2,100 cm⁻¹, which cells without them lack."]}, "run_times": ["r²SCAN+rVV10 relaxation, perturbation theory with a field and Allen–Feldman sums in our DFT code (100 atoms): 385 s on 16 vCPUs (AMD EPYC)."]}